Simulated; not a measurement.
{"formula": "MgCd4S5", "space_group": "I-4", "property": "lattice thermal conductivity", "of": {"temperature_K": 300}, "method": {"name": "the phonons' Boltzmann equation with three-phonon, four-phonon and isotope scattering, and wave-like tunnelling between branches, on forces from r²SCAN+rVV10", "program": "The DFT code, phono3py 4.13 and FourPhonon 1.3, with our own scripts for the force constants", "known_error": "In our test of r²SCAN near 300 K on 44 crystals that are bonded in three dimensions, it lay typically 13% above single crystals' measured values and 50% above polycrystals', and one in ten was off by a factor of 2."}, "notes": ["Mg and Cd are ordered here on sites with like surroundings, over which a real sample may mix them at random. The conductivity is the ordered model's. Scattering by disorder is left out, so the disordered alloy's may be several times lower, above all where it mixes unlike masses.", "The conductivity is a mean over directions, for the perfect lattice as it is at 0 K, whether or not that survives to this temperature.", "The force constants were fitted to the forces in 142 randomly displaced supercells, with Born charges found by perturbation theory with r²SCAN.", "The strongest bonds set the cubic forces' share, which says little of a loosely held atom.", "The carriers' medians are weighted by the heat that each mode carries, and that of the free path needn't be the product of the other two. These medians follow whichever modes still carry the heat, so more scattering can raise them.", "Branches are counted from the lowest at each wavevector.", "The phonons' mesh has 882 wavevectors, and a listed mode's share of the heat is that of all its equivalent wavevectors together. The modes nearest Γ also stand for the longer waves that the mesh misses, so their shares, and those of the lowest frequencies, depend on the mesh. The four-phonon rates are sampled at random, so the lifetime and share of a mode that is scattered mostly that way can be far off.", "Tunnelling between branches is in the conductivity, and is left out of the shares of the heat and of the medians.", "The grains' walls are taken to scatter every phonon. The values by axis within one grain have the bulk crystal's tunnelling.", "An element's sites are numbered in the order in which the structure lists them.", "Wavevectors q are in the reciprocal axes of the conventional cell.", "The remaining notes are on the crystal's structure and ground state.", "The gap in r²SCAN+rVV10 is typically 20 to 30% too narrow, by our tests."], "structure": {"cell": {"a": 9.181, "c": 5.81}, "sites": [["Mg", "2a", 0, 0, 0], ["Cd", "8g", 0.1005, 0.2981, 0.5008], ["S", "2c", 0, 0.5, 0.25], ["S", "8g", 0.0966, 0.8053, 0.7585]], "relaxed_in": "r²SCAN+rVV10", "starting_structure": "a calculated one, made by putting other elements into a structure from the Materials Project or the Crystallography Open Database and relaxing it with the learned potential PET-OMat"}, "values": {"conductivity_W_per_m_K": 6.7, "conductivity_by_axis_W_per_m_K": {"a": 7.2, "b": 7.2, "c": 5.8}, "isotopically_pure_conductivity_W_per_m_K": 6.9, "conductivity_in_100_nm_grains_W_per_m_K": 2.6, "conductivity_by_axis_within_one_100_nm_grain_W_per_m_K": {"a": 2.7, "b": 2.7, "c": 2.4}, "frequency_below_which_heat_is_carried_in_100_nm_grains_cm-1": {"50%": 37, "90%": 78}, "percent_of_heat_by_the_lowest_three_branches_in_100_nm_grains": 77, "lattice_thermal_diffusivity_mm2_per_s": 4.3, "isochoric_heat_capacity_MJ_per_m3_K": 1.55, "heat_carriers": {"median_free_path_nm": 190, "median_speed_km_per_s": 2.2, "median_lifetime_ps": 80, "percent_of_heat_capacity_that_carries_half_the_heat": 0.39}, "frequency_below_which_heat_is_carried_cm-1": {"50%": 29, "90%": 48}, "percent_of_heat_by_frequency_cm-1": {"0 to 20": 22, "20 to 30": 29, "30 to 40": 27, "40 to 50": 13, "50 to 60": 3, "60 to 70": 2, "over 70": 5}, "percent_of_heat_by_branch": {"1": 28, "2": 37, "3": 26, "4": 1, "5": 1, "6": 1, "7 to 30": 6}, "modes_that_carry_the_most_heat": [{"branch": 3, "at": "q = (1/7, 0, 0)", "equivalent_wavevectors": 4, "frequency_cm-1": 22, "speed_km_per_s": 4.3, "lifetime_ps": 200, "percent_of_heat": 7.0}, {"branch": 3, "at": "q = (1/7, 0, 1/9)", "equivalent_wavevectors": 8, "frequency_cm-1": 37, "speed_km_per_s": 4.3, "lifetime_ps": 81, "percent_of_heat": 5.8}, {"branch": 2, "at": "q = (1/7, 0, 1/9)", "equivalent_wavevectors": 8, "frequency_cm-1": 20, "speed_km_per_s": 3.1, "lifetime_ps": 150, "percent_of_heat": 5.5}, {"branch": 2, "at": "q = (1/7, 1/7, 1/9)", "equivalent_wavevectors": 8, "frequency_cm-1": 21, "speed_km_per_s": 3.0, "lifetime_ps": 130, "percent_of_heat": 3.8}, {"branch": 1, "at": "q = (1/7, 0, 0)", "equivalent_wavevectors": 4, "frequency_cm-1": 10, "speed_km_per_s": 2.4, "lifetime_ps": 310, "percent_of_heat": 3.3}, {"branch": 3, "at": "q = (1/7, 1/7, 0)", "equivalent_wavevectors": 4, "frequency_cm-1": 32, "speed_km_per_s": 4.2, "lifetime_ps": 110, "percent_of_heat": 3.3}, {"branch": 2, "at": "q = (1/7, 0, 0)", "equivalent_wavevectors": 4, "frequency_cm-1": 12, "speed_km_per_s": 2.4, "lifetime_ps": 290, "percent_of_heat": 3.2}, {"branch": 3, "at": "q = (0, 0, 1/9)", "equivalent_wavevectors": 2, "frequency_cm-1": 27, "speed_km_per_s": 4.1, "lifetime_ps": 130, "percent_of_heat": 2.8}], "heat_capacity_weighted_anharmonic_linewidth_percent_of_frequency": 1.2, "cubic_forces_at_classical_thermal_displacements_percent_of_harmonic": 23, "four_phonon_percent_of_heat_carrying_phonons_scattering": 22, "tunnelling_percent_of_conductivity": 1}, "ground_state": {"method": "r²SCAN+rVV10", "program": "dft", "energy_above_hull_meV_per_atom": 14, "magnetic_order": "none"}, "notes_on_the_results": {"notes": ["The conductivity would be 32% higher without four-phonon scattering, and unchanged in the relaxation-time approximation.", "Our own correction for the longest sound waves, which phono3py's mesh samples poorly, gives 16% of the conductivity.", "Tunnelling isn't calculated again for the mean values without four-phonon scattering, with one isotope of each element and in grains, but is held at 0.10 W/(m K).", "By the fitted force constants, the lowest optical mode at Γ is 59 cm⁻¹, moving the atoms mostly perpendicular to c, with 88% of its kinetic energy on Cd and 12% on S; and the lowest mode of the waves that double the cell, at q = (1/2, 1/2, 0), is 38 cm⁻¹, moving the atoms mostly perpendicular to c, with 82% of its kinetic energy on Cd and 18% on S (11% on S2). Under 40 cm⁻¹ the fit can be off by tens of cm⁻¹, and can hide a weak instability.", "A separate calculation of its harmonic spectrum, by frozen waves, found no imaginary mode at its own wavevectors."]}, "run_times": {"this_property": ["Drawing of randomly displaced supercells: 2 s on 4 vCPUs (AMD EPYC).", "r²SCAN+rVV10 single point, 136 runs: from 9 s (40 atoms, 6 k-points) to 52 s (50 atoms, 3×3×3 k-mesh) on 16 vCPUs (AMD EPYC), summing to 36 min.", "r²SCAN+rVV10 single point, 10 runs (30 atoms, 2×2×2 k-mesh): 16 to 28 s each on 4 vCPUs (AMD EPYC), summing to 3.4 min.", "r²SCAN DFPT permittivity and Born charges with their ground state (10 atoms, 81 k-points, further k-points of its own for the field's response): 35 s on 16 vCPUs (AMD EPYC).", "phono3py and FourPhonon, phonon Boltzmann transport with three-phonon scattering and randomly sampled four-phonon processes, after a fit of force constants to given forces (10 atoms, 882 three-phonon q-points): 2.6 min on 16 vCPUs (AMD EPYC).", "Together these used 11 vCPU-hours."]}}